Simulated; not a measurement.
{"formula": "RbSb", "space_group": "P2_12_12_1", "property": "relaxed structure and ground state", "method": {"name": "revPBE+D3", "program": "dft", "in_general": "The crystal is relaxed with density functional theory in a plane-wave PAW code, using revPBE+D3, with spin. That is revPBE, a GGA functional, with the D3(BJ) correction for dispersion forces. DFT starts from a learned potential's guess (PET-MAD or PET-OMat) where that lies near the starting structure, and from the starting structure too where the guess goes far. A few collinear magnetic orders are tried wherever a moment survives, and the relaxation keeps the starting symmetry unless such an order lowers it. All this is at 0 K, for perfectly ordered crystals, without zero-point energy, spin–orbit coupling or a Hubbard U."}, "values": {"volume_Å3_per_atom": 41.65, "density_g_per_cm3": 4.13, "formation_energy_eV_per_atom": -0.358, "band_gap_eV": 0.68, "least_direct_gap_eV": 0.68, "magnetic_order": "none"}, "structure": {"cell": {"a": 7.203, "b": 7.232, "c": 12.792}, "sites": [["Rb", "4a", 0.0923, 0.1025, 0.4165], ["Rb", "4a", 0.1734, 0.3434, 0.7861], ["Sb", "4a", 0.0907, 0.5522, 0.5345], ["Sb", "4a", 0.1755, 0.1651, 0.122]], "relaxed_in": "revPBE+D3", "starting_structure": "a measured one from the Crystallography Open Database", "before_relaxation": {"space_group": "P2_12_12_1", "cell": {"a": 7.197, "b": 7.315, "c": 12.815}, "sites": [["Rb", "4a", 0.0926, 0.1028, 0.4169], ["Rb", "4a", 0.1744, 0.3443, 0.7866], ["Sb", "4a", 0.0897, 0.5551, 0.5341], ["Sb", "4a", 0.174, 0.1701, 0.1194]]}}, "measured": ["Measured at an unlisted temperature: a = 7.197 Å, b = 7.315 Å and c = 12.815 Å (Zeitschrift für Naturforschung B 34, 1678, 1979; COD 7221396). The relaxed volume is 1.2% smaller. In the measured cell, the relaxed fractional coordinates put every atom within 0.06 Å of its measured place."], "notes_on_the_results": {"notes": ["Relaxed RbSb: space group P2_12_12_1, 16 atoms in the primitive cell, 41.65 Å³ per atom, 4.13 g/cm³", "Neighbours: Rb1 has 7 Sb at 3.59 to 4.26 Å and 6 Rb (2 at 4.00 and 4 at 4.65 to 4.70 Å) [1 more Sb at 4.53 Å]. Rb2 has 8 Sb (5 at 3.60 to 3.80 and 3 at 4.27 to 4.49 Å) and 6 Rb (2 at 4.00 and 4 at 4.49 to 4.66 Å). Sb1 has 2 Sb at 2.88 and 2.89 Å (117° apart) and 6 Rb at 3.59 to 3.83 Å [1 more Rb at 4.26 Å]. Sb2 has 2 Sb at 2.88 and 2.89 Å (109° apart) and 9 Rb at 3.67 to 4.53 Å.", "Formation energy: −0.358 eV per atom, from bcc Rb (space group Im-3m) and rhombohedral Sb (space group R-3m).", "Magnetism: no moments survive from a start with parallel spins.", "Band gap (revPBE+D3): 0.68 eV, direct, at Γ."]}, "run_times": {"this_calculation": ["revPBE+D3 single point (16 atoms, 18 k-points, spin-polarised): 41 s on 4 vCPUs (Intel Xeon).", "revPBE+D3 relaxation, 2 runs (16 atoms): 10 s (75 k-points, 2 steps) and 18 s (36 k-points, 8 steps) on 16 vCPUs (AMD EPYC).", "revPBE+D3 single point with band energies (16 atoms, 36 k-points, bands at 72 k-points): 28 s on 16 vCPUs (AMD EPYC).", "revPBE+D3 single point with band energies (16 atoms, 36 k-points, bands at 4 k-points): 32 s on 4 vCPUs (Intel Xeon).", "s-dftd3, D3 dispersion energies at several volumes (16 atoms): 1 s on 4 vCPUs (Intel Xeon).", "Together these used 20 vCPU-minutes."]}}